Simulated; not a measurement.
{"formula": "K3AgCo2Cl8", "space_group": "P-3m1", "property": "refractive index and optical absorption", "method": {"name": "r²SCAN+U+rVV10 by independent particles, moved to HSE06's gap, without excitons, local fields, phonons or spin–orbit coupling", "program": "dft", "known_error": "We have no test on magnets, and in our tests on 54 other crystals with direct gaps over 1.2 eV, it missed the refractive index measured below the gap by 3% on average."}, "notes": ["In a magnet one shift for all transitions is crude, and those within an ion's own shell, which colour many such crystals, are missing.", "The onsets share the error of HSE06's gap. In our tests on 44 magnetic insulators of 3d metals, HSE06 missed the measured gap, mostly an edge of absorption, by 0.7 eV on average, and was usually too wide.", "The remaining notes are on the crystal's structure and ground state.", "In our tests on five chlorides and bromides, the gap in r²SCAN with a U was up to 1.5 eV too narrow.", "r²SCAN+U+rVV10 can choose the wrong magnetic order, or give one to a crystal that really has none."], "caution": "Some of these results are doubtful; see the notes after them.", "values": {"refractive_index_at_long_wavelengths": 1.69, "electronic_permittivity": 2.84, "refractive_index_at_589_nm": 1.72, "refractive_index_at_589_nm_by_polarisation": {"across c": 1.7, "along c": 1.74}, "birefringence_at_long_wavelengths": 0.036, "birefringence_at_589_nm": 0.037, "abbe_number": 32, "onset_of_direct_absorption_at_1_per_μm_eV": 4.34, "onset_above_band_gap_eV": 0.38, "onset_of_direct_absorption_at_10_per_μm_eV": 4.65, "direct_absorption_at_589_nm_per_μm": 0, "efficiency_of_an_ideal_solar_cell_0.5_μm_thick_by_direct_absorption_percent": 0.0}, "structure": {"cell": {"a": 7.08, "c": 8.81}, "sites": [["K", "1a", 0, 0, 0], ["K", "2d", "1/3", "2/3", 0.393], ["Ag", "1b", 0, 0, 0.5], ["Co", "2d", "1/3", "2/3", 0.8071], ["Cl", "2d", "1/3", "2/3", 0.0584], ["Cl", "6i", 0.1661, 0.8339, 0.6953]], "relaxed_in": "r²SCAN+U+rVV10 (U = 2.3 eV on Co)", "starting_structure": "a calculated one from the Alexandria database"}, "ground_state": {"method": "r²SCAN+U+rVV10", "program": "dft", "energy_above_hull_meV_per_atom": 59, "magnetic_order": "antiferromagnetic"}, "notes_on_the_results": {"notes": ["Every transition is moved up by 1.16 eV, which makes the least direct gap 3.98 eV, as in HSE06. That is also its band gap, to within 0.02 eV.", "The transition across r²SCAN+U+rVV10's least direct gap is forbidden or nearly so: its Kane energy 2|p|²/m is under 0.01 eV. The first transition at that point whose mean Kane energy is 1 eV or more lies 2.05 eV higher.", "Direct absorption that is under 1 per μm, but can still matter in a thick piece, begins at the least direct gap of 3.98 eV.", "Some polarisation reaches 1 per μm at 4.19 eV, and at 4.45 eV all of them do, a spread of 0.26 eV. By axis, it is first reached at 4.21 eV across c and 4.44 eV along c. In between, the strongest absorption falls back to 1.6 per μm, at 4.28 eV.", "Up to 11 eV, the mean ε₂, smoothed by 0.1 eV, has peaks of 1.4 at 5.1 eV and 0.89 at 5.9 eV.", "The order of its spins splits polarisations that the given structure makes alike, so the spread of the onsets is unsure, and the birefringence may owe something to that order."]}, "run_times": {"this_property": ["HSE06 single point with band energies (28 atoms, 12 k-points, bands at 7 k-points, spin-polarised): 3.3 min on 32 vCPUs (Intel Xeon).", "r²SCAN+U+rVV10 single point with independent-particle optics (28 atoms, 72 k-points, 292 bands, k·p interpolation between the k-points, spin-polarised): 5.3 min on 16 vCPUs (Intel Xeon).", "r²SCAN+U+rVV10 single point with independent-particle optics (28 atoms, 72 k-points, 1 k-point for the optics, 79 empty bands, spin-polarised): 1.7 min on 16 vCPUs (Intel Xeon).", "Together these used 3.6 vCPU-hours."]}}